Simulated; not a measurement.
{"formula": "Pt4AuP", "space_group": "C2/c", "property": "optical response and colour of a metal", "method": {"name": "r²SCAN", "program": "dft", "known_error": "In our tests on 21 metals, its reflectance near 633 nm missed the measured one by 4 percentage points in the median, but by 19 to 28 in copper, TiN and AuAl₂, and in an earlier test by 38 in VN."}, "notes": ["The spectrum is that of independent particles, without local fields or spin–orbit coupling. The free electrons' damping isn't calculated, but taken as 0.1 eV. The transitions between bands are smeared by 0.1 eV, and their lifetimes, which would smooth peaks and dips, are left out.", "A reflectance is a flat surface's at normal incidence, and the colour is that of its mirror reflection in daylight. They and ε are means over polarisations. The film is free-standing and has that mean ε, and the sunlight is AM1.5G. The sphere is far smaller than the wavelength, and a value for a range is a mean over photon energy.", "The lowest plasmon is taken as the first energy at which ε₁ rises through zero with an ε₂ under 2, or under 5 if that zero is sharp. The strongest peak of energy loss can lie far higher. Over 8 eV ε₁ often grazes zero, so the plasmon can be many eV wide, and another zero could have counted. Its energy hasn't been tested against measurement."], "structure": {"cell": {"a": 12.821, "b": 5.698, "c": 5.355, "beta": 97.03}, "sites": [["Pt", "8f", 0.0959, 0.0525, 0.9251], ["Pt", "8f", 0.1801, 0.3952, 0.6064], ["Au", "4e", 0, 0.3837, 0.25], ["P", "4c", 0.25, 0.25, 0]], "relaxed_in": "r²SCAN", "starting_structure": "a calculated one from the Alexandria database"}, "values": {"unscreened_plasma_energy_of_free_electrons_eV": 3.79, "least_unscreened_plasma_energy_over_polarisations_eV": 3.1, "polarisation_of_plasmon_and_onset": "in the direction in which the crystal conducts best", "lowest_plasmon_eV": 21.61, "interband_onset_eV": null, "reflectance_percent": {"450 nm": 49, "550 nm": 52, "633 nm": 54, "650 nm": 54}, "permittivity_at_633_nm": {"ε1": -0.29, "ε2": 20}, "interband_ε2": {"0.5 eV": 87, "0.75 eV": 49, "1 eV": 38, "1.25 eV": 30, "1.5 eV": 25, "2 eV": 19, "3 eV": 14, "5 eV": 9.3}, "plasmonic_quality_−ε1/ε2_at_633_nm": 0.01, "colour_CIELAB": {"L*": 77, "a*": 0, "b*": 3, "C*": 3}, "sunlight_absorbed_by_an_opaque_piece_percent": 41, "daylight_through_a_10_nm_film_percent": 24, "width_of_hyperbolic_range_eV": 0.0, "absorption_of_a_small_sphere_in_water_um2_per_um3": {"400 to 700 nm": 15, "700 to 1350 nm": 5.2}, "mean_interband_ε2_from_800_to_2500_nm": 42}, "ground_state": {"method": "r²SCAN", "program": "dft", "energy_above_hull_meV_per_atom": 81, "magnetic_order": "none"}, "notes_on_the_results": {"notes": ["The free electrons' plasma energy is 3.79 eV (4.4 at 26° from a, 3.8 along b and 3.1 at 19° from c). The plasmon is given for light polarised in the direction in which the crystal conducts best. That polarisation's ε₁ first rises through zero at 2.60 eV, but with an ε₂ of 15 that is too damped to count as a plasmon. The lowest zero that is sharp, or has little loss, is the plasmon at 21.61 eV.", "For light polarised in the direction in which the crystal conducts best, the ε₂ of the transitions between bands is already over 1 at 0.3 eV, the lowest energy that is looked at, so no onset is given. A clear window, in which it stays under 1 just above the plasmon, is looked for only where the plasmon lies under 5 eV.", "At 633 nm, by axis, ε is −2.3 + 19i at 5° from a, −0.57 + 19i nearly perpendicular to the ab plane and 2.0 + 20i along b. Depending on the polarisation, the reflectance runs from 53 to 56%, a contrast of 3 points.", "The absorption of a small sphere of it in water has no strong, clear peak between 0.5 and 5 eV, but rises to 54 μm² per μm³ by 5 eV. The sphere's plasmon needs ε₁ near −3.5 and a small ε₂.", "From 1.71 eV to 2.60 eV, ε₁ is negative for one polarisation and positive for another, and that is the widest of several such stretches. But to count as hyperbolic it has to be larger in size than ε₂ in both, and no such range is 0.05 eV wide. Within that stretch it comes nearest at 2.00 eV, where ε is −2.0 + 19i nearly perpendicular to the bc plane and 2.1 + 21i along b."]}, "run_times": {"this_property": ["r²SCAN single point with independent-particle optics (12 atoms, 336 k-points, 168-point k-mesh for the optics, 196 bands, k·p interpolation between the k-points): 51 s on 16 vCPUs (Intel Xeon)."]}}